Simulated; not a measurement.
{"formula": "LaMg2H7", "space_group": "P4_12_12", "property": "second-order optical susceptibility", "method": {"name": "the symmetry of the structure as r²SCAN relaxed it, within 0.03 Å", "program": "dft", "known_error": "It is exact for that structure, but the relaxation can lose a weak distortion, and can't find one that the starting structure's symmetry forbids."}, "notes": ["It is zero at low frequency, since the point group allows only d₁₄ = −d₂₅, which Kleinman's symmetry forbids there. At higher frequencies d₁₄ needn't be zero.", "The remaining notes are on the crystal's structure and ground state.", "The gap in r²SCAN is typically 20 to 30% too narrow, by our tests."], "structure": {"cell": {"a": 6.334, "c": 9.542}, "sites": [["La", "4a", 0.2285, 0.2285, 0], ["Mg", "8b", 0.023, 0.7375, 0.8993], ["H", "4a", 0.7404, 0.7404, 0], ["H", "8b", 0.0337, 0.9684, 0.3793], ["H", "8b", 0.0635, 0.434, 0.8229], ["H", "8b", 0.1655, 0.699, 0.5059]], "relaxed_in": "r²SCAN", "starting_structure": "a calculated one from the Materials Project"}, "values": {"powder_d_pm_per_V": 0.0, "largest_d_with_pump_and_harmonic_polarised_alike_pm_per_V": 0.0}, "ground_state": {"method": "r²SCAN", "program": "dft", "energy_above_hull_meV_per_atom": 0, "magnetic_order": "none"}}